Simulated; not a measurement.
{"formula": "HfPdCu2", "space_group": "Pmmn", "property": "Bader charges", "method": {"name": "r²SCAN, with Bader's analysis of the density", "program": "our DFT code", "known_error": "In our tests on over 100 crystals, our DFT code's and VASP's mean charges of an element differed by 0.01 e in the median, and by about 0.3 e at most, in perchlorates, where our DFT code's match a calculation with all the electrons."}, "notes": ["A Bader charge is not an oxidation state: in a salt it's usually smaller, and in an alloy it also counts how the atoms share the space.", "Our own script averages the atoms' charges, and gives any maximum of the density on a bond between two like atoms of a non-metal or metalloid to those atoms.", "Electrons between the atoms, as in an electride, count as an atom's unless the density has a maximum there.", "The values leave out spin–orbit coupling."], "structure": {"origin_choice": 2, "cell": {"a": 4.556, "b": 5.402, "c": 4.757}, "sites": [["Hf", "2a", 0.25, 0.25, 0.1481], ["Pd", "2b", 0.25, 0.75, 0.1682], ["Cu", "4e", 0.25, 0.5062, 0.648]], "relaxed_in": "r²SCAN", "starting_structure": "a calculated one, made by putting other elements into a structure from the Materials Project or the Crystallography Open Database and relaxing it with the learned potential PET-OMat"}, "values": {"mean_charges_e": {"Hf": 1.72, "Pd": -0.99, "Cu": -0.36}, "mean_basin_volumes_Å3": {"Hf": 12.9, "Pd": 18.2, "Cu": 13.7}}, "ground_state": {"method": "r²SCAN", "program": "our DFT code", "energy_above_hull_meV_per_atom": 51, "magnetic_order": "none"}, "run_times": {"this_property": ["Our DFT code, r²SCAN single point with Bader charges (8 atoms, 784 k-points): 38 s on 4 vCPUs (AMD EPYC)."]}}